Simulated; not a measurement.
{"formula": "Rh3InGa2", "space_group": "P4/mmm", "property": "Bader charges", "method": {"name": "r²SCAN, with Bader's analysis of the density", "program": "our DFT code", "known_error": "In our tests on over 100 crystals, our DFT code's and VASP's mean charges of an element differed by 0.01 e in the median, and by about 0.3 e at most, in perchlorates, where our DFT code's match a calculation with all the electrons."}, "notes": ["A Bader charge is not an oxidation state: in a salt it's usually smaller, and in an alloy it also counts how the atoms share the space.", "Our own script averages the atoms' charges, and gives any maximum of the density on a bond between two like atoms of a non-metal or metalloid to those atoms.", "Electrons between the atoms, as in an electride, count as an atom's unless the density has a maximum there."], "values": {"mean_charges_e": {"Rh": -0.67, "In": 0.64, "Ga": 0.68}, "mean_basin_volumes_Å3": {"Rh": 16.8, "In": 15.2, "Ga": 10.8}}, "structure": {"cell": {"a": 2.988, "c": 9.753}, "sites": [["Rh", "1a", 0, 0, 0], ["Rh", "2g", 0, 0, 0.3068], ["In", "1d", 0.5, 0.5, 0.5], ["Ga", "2h", 0.5, 0.5, 0.1579]], "relaxed_in": "r²SCAN", "starting_structure": "a calculated one from the Alexandria database"}, "ground_state": {"method": "r²SCAN", "program": "our DFT code", "energy_above_hull_meV_per_atom": 1, "magnetic_order": "none"}, "run_times": {"this_property": ["Our DFT code, r²SCAN single point with Bader charges (6 atoms, 1,014 k-points): 17 s on 4 vCPUs (AMD EPYC)."]}}